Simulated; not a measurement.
{"property": "binding of a point defect to a dislocation", "host": "ZnTe", "host_structure": "zinc-blende", "dislocation": "30° Shockley partial", "burgers_vector": "1/6⟨112⟩, 2.50 Å long", "line": "⟨110⟩", "glide_plane": "{111}", "core": "Te core", "form": "a bonding that the learned potential proposed", "defect": "Na in place of Zn", "series": ["Substitutes for Zn, and its vacancy, at the 30° Shockley partial (Te core) in ZnTe, by defect", "Na in place of Zn at the dislocations of ZnTe, by dislocation"], "definition": "The defect's energy in the perfect crystal less that at its best place found at the core, each over the same cell without it, so that a positive value means attraction. The defect is defined by the atoms added and removed, and may take any shape. The main value has the Fermi level at the middle of each method's own gap, and on each side the charge that HSE06 makes stable there, among those found. The cores' own bands keep their filling.", "cell": "A periodic cell of 576 atoms, 17.3 Å long along the line, has two straight dislocations of opposite sign, joined by a ribbon of intrinsic stacking fault. Each lies 21 Å from the nearest other, and the cell was strained to cancel its mean stress, except along the line. The two cores are chemically unlike, and can carry opposite charges, which shifts each one's electrostatic potential. One dislocation takes the defect.", "method": "Plane-wave PAW DFT in our DFT code, at 0 K, with no vibrations or spin–orbit coupling. Every run has a cutoff of 330 eV (the middle of its fade, and below the program's default for many elements), with our DFT code's larger frozen core for Te, and Gaussian smearing of 0.01 eV. r²SCAN relaxed the structures, at its own lattice. The values in HSE06 and a dielectric-dependent r²SCAN hybrid (12.7% exact exchange, which is 1/ε∞ in r²SCAN) are single points on those. Each supercell's energy follows our DFT code's search for lower electronic states, magnetic ones included. The reference is a perfect supercell of 576 atoms with the same length along the line. Forces are under 0.02 eV/Å, at the k-point (¼, ¼, ¼). Charged cells have Kumagai and Oba's correction, with r²SCAN's static permittivity (a mean of 10.5), and the two cells are aligned by the potential at the atoms farthest from the cores. A charge counts only where our own test finds its carriers bound to the defect, and not spread through the cell or along a core. A carrier that only a hybrid's own relaxation would trap is missed.", "search": "At the core the learned potential PET-MAD made 62 relaxations, from unlike sites and from random leaps. At each charge of the main search another learned potential relaxed 42 starts. DFT relaxed 32 structures: the lowest of those and some sites picked for their strain or bonding, and at other charges its own lowest and some with a bond opened. The perfect crystal was searched likewise, with 7 in DFT.", "known_errors": "This kind of calculation missed its small check against measurements. In Si, r²SCAN binds neutral O 44% and neutral B 90% more strongly than measured, and neutral Au 53% more weakly, though measurements average over sites. A weaker check of sites, mostly against images of nitride alloys, passed with 9 of 10: in eight cases in GaN, AlN and diamond (four from one experiment) r²SCAN puts the solute on the observed side of the core, as its size alone would, and in GaN it picks the dislocation that gathers more Al, but not the one that gathers more Mg. Binding energies in other hosts, and the charge levels, are unchecked. In 15 repeats, a cell with 1.8 times the atoms changed r²SCAN's binding by 0.025 eV (3%) on average, and by up to 0.08 eV (20%) for a charged dopant in GaAs. In 5, a longer line changed it by 0.016 eV (1%) on average. In 29 random cases, two searches from different seeds, one twice as wide and neither with exchanges of atoms, gave main values within 0.05 eV in 25. For a vacancy and an interstitial in SiC they differed by 0.6 and 0.7 eV (19 and 66%). In 6 cases the energy at some charge differed by over 0.1 eV, so the other charges and the levels are less sure. On 67 bindings in 14 semiconductors, r²SCAN in VASP differed by 0.024 eV (2%) on average, and at most by 0.18 eV (43%), for Cu in InP. That leaves out five in which VASP ended in another spin state, and those in which it gave no value. In 58 tests of r²SCAN, PBEsol and RPBE on small cells, these settings gave forces within 0.5% of those at 600 eV with the default cores.", "doubts": ["A charged defect's binding here includes the electrostatic potential of a charged line, which depends on the distance to the other core, and in a real crystal on its screening.", "Some of these results are doubtful; see the notes after them."], "charge": {"at_the_core": 1, "in_the_perfect_crystal": -1}, "binding_energy_eV": {"r²SCAN": 0.14, "HSE06": 0.34, "dielectric-dependent r²SCAN hybrid": 0.15}, "agreement": "All find attraction. They span 0.20 eV, or 95% of their mean size.", "by_charge": {"+3": {"r²SCAN at the core": "4 Te at 2.87–2.98 Å, 0.0 μB, but not stable while the clean core is neutral, so the core itself may hold these carriers", "r²SCAN in the perfect crystal": "not calculated"}, "+2": {"r²SCAN at the core": "4 Te at 2.89–2.96 Å, 1.0 μB, but not stable while the clean core is neutral, so the core itself may hold these carriers", "r²SCAN in the perfect crystal": "not calculated"}, "+1": {"r²SCAN at the core": "5 Te at 2.88–3.32 Å, 0.0 μB", "r²SCAN in the perfect crystal": "leaves holes in a band"}, "0": {"r²SCAN at the core": "4 Te at 2.91–2.97 Å, 1.0 μB", "r²SCAN in the perfect crystal": "6 Te + 3 Zn at 2.90–3.39 Å, 0.9 μB, and metastable, as freeing carriers to a band gains 0.20 eV"}, "−1": {"r²SCAN at the core": "4 Te at 2.91–3.00 Å, 0.0 μB", "r²SCAN in the perfect crystal": "4 Te at 2.87 Å, 0.0 μB", "binding_eV": {"r²SCAN": 0.27, "HSE06": 0.23}}}, "charge_levels": {"about": "Transitions between the charges that count, in eV above the perfect crystal's valence edge, so with no shallow, hydrogen-like ones. HSE06 has only the charges that r²SCAN makes stable, or nearly so, in or near its gap, at the core or in the crystal. The core's are given only within the window in which the clean core stays neutral, as judged by the clean array's bands and by opening or forming a bond to trap two carriers, with like trials of one. Here it's narrowed by a deeper trap, which separate runs found by relaxing a guest's charged form without the guest.", "r²SCAN": {"crystal's_gap": 1.8, "in_the_perfect_crystal": "none found", "window": [0.48, 1.64], "at_the_core": {"+1/−1": 0.83}, "binding_eV_with_the_Fermi_level_at_the_window's_ends": [0.97, 0.27]}, "HSE06": {"crystal's_gap": 2.24, "in_the_perfect_crystal": "none found", "window": [0.8, 2.08], "at_the_core": {"+1/−1": 1.18}, "binding_eV_with_the_Fermi_level_at_the_window's_ends": [0.99, 0.23]}}, "by_place": {"about": "r²SCAN's binding at each unlike place that it relaxed, with the charge −1 there and in the perfect crystal.", "columns": ["x from the core's middle (Å)", "y", "the clean site's volume (% over the crystal's)", "nearest atoms", "binding (eV)"], "rows": [[2.1, 3.7, 4.3, "4 Te at 2.91–3.00 Å", 0.27], [-1.6, 3.6, 3.4, "4 Te at 2.91–3.02 Å", 0.25], [2.1, 3.8, 1.5, "4 Te at 2.90–2.98 Å", 0.13], [11.6, -10.1, 0.0, "4 Te at 2.87 Å", 0.01, "between the dislocations"], [-0.7, 0.2, -2.2, "5 Te at 2.84–3.50 Å", -0.19], [0.1, 0.2, -2.0, "5 Te at 2.83–3.42 Å", -0.2], [-0.3, 0.2, -2.2, "5 Te at 2.83–3.25 Å", -0.21]]}, "structures_in_r²SCAN": {"about": "Of the main states. Atoms are given in Å from the guest, with z along the line, and at the core y normal to {111}. The crystal's nearest neighbours are 2.65 Å apart. A Löwdin charge depends on its basis, and suits only a comparison of the two places.", "clean_core": {"period_ang": 8.65, "in_8.65_ang_of_line": {"rings_of_3_4_5_or_7_atoms": {"4": 1}, "atoms_without_their_four_usual_neighbours": {"Te bonded to 3 Zn": 2}}, "shortest_and_longest_bonds_ang": {"Zn–Te": [2.56, 2.75]}, "least_and_greatest_bond_angle_deg": [84, 134]}, "at_the_core": {"ang_from_the_core's_middle": 0.4, "side": "level with its middle", "clean_site's_Voronoi_volume_percent_over_the_crystal's": -2.2, "clean_site's_neighbours": {"Te": 4}, "electron's_potential_energy_at_the_clean_site_over_the_far_atoms'_eV": 0.57, "nearest_atoms": "5 Te at 2.88–3.32 Å", "ang_off_its_site": 0.85, "host_atoms_that_moved_over_0.3_bonds": 3, "Lowdin_charge_e": 0.6, "moment_added_to_the_cell_muB": 0.0, "charge_correction_eV": 0.07, "atoms": ["Na 0.00 0.00 0.00", "Te 2.04 -0.64 -1.93", "Te -2.00 -0.88 1.97", "Te 0.17 2.96 -0.19", "Te 1.84 -0.71 2.47", "Te -1.63 -0.67 -2.81", "Zn 0.54 0.24 -3.95", "Zn -1.79 -3.44 1.13", "Zn 1.98 -3.21 -1.55", "Te -0.50 -4.13 -1.14", "Zn -1.10 3.71 1.93", "Zn -4.29 0.30 1.49", "Zn -1.10 3.81 -2.34", "Zn 2.67 3.77 -0.02", "Zn 0.73 0.22 4.61"]}, "in_the_perfect_crystal": {"nearest_atoms": "4 Te at 2.87 Å", "ang_off_its_site": 0.02, "host_atoms_that_moved_over_0.3_bonds": 0, "Lowdin_charge_e": 0.58, "moment_added_to_the_cell_muB": 0.0, "charge_correction_eV": 0.06, "atoms": ["Na 0.00 0.00 0.00", "Te -2.70 -0.97 0.00", "Te 0.02 2.87 0.00", "Te 1.37 -0.97 -2.32", "Te 1.37 -0.97 2.32", "Zn 0.05 -0.03 4.35", "Zn 0.05 -0.03 -4.35", "Zn -3.79 -0.03 2.16", "Zn -1.23 3.58 2.16", "Zn -3.79 -0.03 -2.16", "Zn -1.23 3.58 -2.16", "Zn -2.53 -3.56 0.00", "Zn 2.51 3.58 0.00", "Zn 1.30 -3.56 2.21", "Zn 3.79 -0.03 2.20", "Zn 1.30 -3.56 -2.21", "Zn 3.79 -0.03 -2.21"]}}, "notes_on_the_results": {"doubts": ["Atoms over two bonds from the defect moved by up to 1.4 Å, so the core has shifted or been rebuilt, and the value holds for one defect in each 17 Å of line."]}, "run_times": ["r²SCAN relaxation of the host alone in the dipole's cell, with a search for lower electronic states, in our DFT code (576 atoms): 57 s on one H100.", "a search of a defect's sites and shapes, with the learned potential PET-MAD, 2 runs (576 atoms): 196 to 348 s each on 16 vCPUs (AMD EPYC).", "r²SCAN relaxation of the defect in the dipole's cell, with a search for lower electronic states, in our DFT code, 32 runs (576 atoms): 56 to 448 s each on one H100.", "relaxations with a learned potential, and not DFT, 8 runs (576 atoms): 3 to 21 s each on one shared H100.", "r²SCAN relaxation of the host after the guest has left, in the dipole's cell, with a search for lower electronic states, in our DFT code, 8 runs (576 atoms): 60 to 87 s each on one H100.", "HSE06 single point of the defect in the dipole's cell, with a search for lower electronic states, in our DFT code, 4 runs (576 atoms): 120 to 129 s each on one H100.", "HSE06 single point of the host alone in the dipole's cell, with a search for lower electronic states, in our DFT code (576 atoms): 124 s on one H100.", "r²SCAN relaxation of carriers that the clean core traps, in the dipole's cell, with a search for lower electronic states, in our DFT code, 7 runs (576 atoms): 152 to 400 s each on one H100.", "HSE06 single point of carriers that the clean core traps, in the dipole's cell, with a search for lower electronic states, in our DFT code, 2 runs (576 atoms): 153 to 161 s each on one H100.", "dielectric-dependent r²SCAN hybrid single point of the defect in the dipole's cell, with a search for lower electronic states, in our DFT code (576 atoms): 193 s on one H100.", "dielectric-dependent r²SCAN hybrid single point of the host alone in the dipole's cell, with a search for lower electronic states, in our DFT code (576 atoms): 190 s on one H100.", "r²SCAN relaxation of the host alone in the perfect supercell, with a search for lower electronic states, in our DFT code (576 atoms): 49 s on one H100.", "r²SCAN relaxation of the defect in the perfect supercell, with a search for lower electronic states, in our DFT code, 7 runs (576 atoms): 52 to 155 s each on one H100.", "HSE06 single point of the defect in the perfect supercell, with a search for lower electronic states, in our DFT code, 2 runs (576 atoms): 128 to 142 s each on one H100.", "HSE06 single point of the host alone in the perfect supercell, with a search for lower electronic states, in our DFT code (576 atoms): 127 s on one H100.", "dielectric-dependent r²SCAN hybrid single point of the defect in the perfect supercell, with a search for lower electronic states, in our DFT code (576 atoms): 179 s on one H100.", "dielectric-dependent r²SCAN hybrid single point of the host alone in the perfect supercell, with a search for lower electronic states, in our DFT code (576 atoms): 191 s on one H100."]}